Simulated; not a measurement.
{"formula": "W2O5", "space_group": "Cmmm", "property": "electric field gradients and quadrupole couplings", "method": {"name": "r²SCAN+U (U = 3 eV on W)", "program": "dft", "known_error": "In our tests on 74 crystals, none a known magnet or with a U, 83 quadrupole couplings lay typically 10% from the measured ones, but small ones can be far off, and in four salts with nearly degenerate d orbitals Fe's Mössbauer splittings were mostly 1.6 to 3 times too large."}, "notes": ["The gradients are for atoms at rest. Vzz is the tensor's principal value of largest size. A coupling is the size of eQVzz/h, for the isotope's tabulated quadrupole moment Q (Stone, IAEA, INDC(NDS)-0833, 2021). A site's number counts its element's sites in the structure's order.", "Spin–orbit coupling is left out, which can move the gradients at and beside W. In our tests it moved some heavy elements' by next to nothing, and Bi's in Bi₂Se₃ by over half.", "We haven't compared a gradient at W with measurement, so the known error doesn't cover it.", "The gradients are those of the magnetic state, whose order, uneven filling of the orbitals or slight distortion can give a site a gradient or an asymmetry that the structure's symmetry forbids. Where it makes a site's atoms differ, the largest is given. An NQR line leaves out the hyperfine field of that order, which would split it.", "The remaining notes are on the crystal's structure and ground state.", "The magnetic orders were compared without spin–orbit coupling, which is strong on W, and can change which is lowest.", "r²SCAN+U can choose the wrong magnetic order, or give one to a crystal that really has none.", "A U can give moments to a compound with one d electron that really has none, as it does the metal SrVO₃, and VO₂, whose ions really pair."], "caution": "Some of these results are doubtful; see the notes after them.", "values": {"sites": {"W": {"Vzz_1e21_V_per_m2": -30.2, "asymmetry": 0.2}, "O1": {"Vzz_1e21_V_per_m2": -6.21, "asymmetry": 0.41, "Vzz_axis": "along c", "isotope": "17O", "quadrupole_coupling_size_MHz": 3.84, "highest_NQR_line_MHz": 1.12}, "O2": {"Vzz_1e21_V_per_m2": -6.09, "asymmetry": 0.71, "Vzz_axis": "along c", "isotope": "17O", "quadrupole_coupling_size_MHz": 3.77, "highest_NQR_line_MHz": 1.05}, "O3": {"Vzz_1e21_V_per_m2": 1.76, "asymmetry": 0.45, "Vzz_axis": "along c (towards a neighbouring W)", "isotope": "17O", "quadrupole_coupling_size_MHz": 1.09, "highest_NQR_line_MHz": 0.316}}}, "structure": {"cell": {"a": 3.909, "b": 12.609, "c": 3.798}, "sites": [["W", "4i", 0, 0.1484, 0], ["O", "2a", 0, 0, 0], ["O", "4i", 0, 0.3167, 0], ["O", "4j", 0, 0.1511, 0.5]], "relaxed_in": "r²SCAN+U (U = 3 eV on W)", "starting_structure": "a calculated one from the Materials Project"}, "ground_state": {"method": "r²SCAN+U", "program": "dft", "energy_above_hull_meV_per_atom": 59, "magnetic_order": "ferromagnetic", "kind_of_order_is_decided_in_this_method": false}, "notes_on_the_results": {"notes": ["At O3, a coarser mesh of k-points changes the gradient by 5%.", "By Löwdin's projections, O1's p orbital along the axis of Vzz holds 1.70 electrons, and the two across it 1.57 each on average; O2's p orbital along the axis of Vzz holds 1.75 electrons, and the two across it 1.63 each on average; O3's p orbital along the axis of Vzz holds 1.60 electrons, and the two across it 1.65 each on average. These counts move charge from anions to cations, so they compare only between sites with like neighbours, and to about 0.03 electron. In our tests an imbalance of under 0.2 electron followed the gradient poorly.", "At W, a coarser mesh of k-points may change the gradient by up to a quarter, or by 0.04 × 10²¹ V/m² where it is small.", "The remaining notes are on the crystal's structure and ground state.", "The crystal's relaxation began in space group Pmmn with 14 atoms in the primitive cell, and ended within 0.03 Å of the higher symmetry of space group Cmmm.", "One compound that might be among its lowest competing phases, W₈O₂₁ (from the Materials Project, space group Pbam, with 116 atoms in its primitive cell), went uncalculated, so the energy above the hull may be too low.", "The magnetic order is undecided, since the lowest states are too close to rank with confidence.", "The electrons with a U may settle in several states, and this is the lowest that a search found in this cell.", "A U works against bonds between atoms of Mo or W, and favours moments in their place. In this crystal, atoms of Mo or W have moments, and their polyhedra share edges or faces. Not all such neighbours really bond. But if these do, their moments, their couplings and the gap may be false, and a form with shorter bonds may be more stable. An oxide may also seem much more stable than it is: of 36 with such moments, the U lowered the energy above the hull in 28, and by over 100 meV per atom in 11.", "The crystal comes out as a metal with its U, which suits insulators: a U favours moments, and an order of charges or orbitals that would open a gap can be missed."]}, "run_times": {"this_property": ["r²SCAN+U single point with electric field gradients, 2 runs (14 atoms, spin-polarised): 45 s (1,014 k-points) and 60 s (480 k-points) on 16 vCPUs.", "r²SCAN+U single point (14 atoms, 480 k-points, spin-polarised): 71 s on 16 vCPUs (Intel Xeon).", "Together these used 47 vCPU-minutes."]}}